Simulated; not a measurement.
{"compound": "Ti(hmds)2(NMe2)Cl", "formula": "C14H42ClN3Si4Ti", "g_per_mol": 448.2, "ligands_with_charges_guessed_from_their_bond_lengths": {"hmds": "C[Si](C)(C)[N-][Si](C)(C)C, bound by 1 N in the start", "NMe2": "C[N-]C, bound by 1 N in the start", "Cl": "[Cl-], bound by 1 Cl in the start"}, "crystal": "This packing is hypothetical. The start is the measured structure of Zr(hmds)2(NMe2)Cl (at 173 K, Xianghua Yu et al., 2004, doi:10.1021/ic049023v; COD 4311880), with its Zr replaced by Ti. A real crystal of the compound, if there is one, may pack or join in another way, which would probably make it less volatile. As it's used here, it's in P2_1/c and is made of molecules, with 8 C14H42ClN3Si4Ti in a primitive cell.", "method": "Plane-wave PAW DFT in VASP 6.6.1, at 520 eV, without spin–orbit coupling. rev-vdW-DF2 relaxed the crystal, with its cell and in its starting symmetry unless a mode at Γ proved clearly unstable, and the free molecule. r²SCAN-D4, r²SCAN+rVV10 and, in all but the dearest crystals, PBE0-D4 are single points on those structures. The compound is taken to stay this crystal and to evaporate whole: melting, other crystal forms, the loss of a ligand and decomposition weren't calculated, so a value doesn't show that it can be sublimed. Each molecule is in a cube that keeps it over 9 Å from its images, with a dipole correction. The crystal's k-mesh is 2×1×1 for its energies, in a primitive cell of 10.1×17.8×29.0 Å, and repeats over at least 10.5 Å for its relaxation. PBE0's exact exchange is cut off at 7 Å in both phases. No larger or smaller molecule was tried in the vapour. Its vibrations weren't calculated, so it has no vapour pressure, and the crystal's stability is untested.", "known_errors": ["In a check against measurements, rev-vdW-DF2 met our marks for enthalpies and temperatures, but missed our mark for changes between like compounds. They're mostly halides, carbonyls, cyclopentadienyls and β-diketonates, with no amide or alkoxide. Some vibrations, single points and gases' shapes were redone after its first scores.", "On 69 measured crystals the enthalpy's mean error was 13% in rev-vdW-DF2, 13% in r²SCAN-D4, 19% in r²SCAN+rVV10 and 11% in PBE0-D4, with biases of +8%, +3%, +17% and +3%. Part of that is the measurements', as two of one compound differ by 13% on average, in the 39 that have several. In rev-vdW-DF2 the change between 92 like pairs was off by 14 kJ/mol (81% of its mean size), with the right sign in 40 of the 53 changes of 10 kJ/mol or more.", "On 29, the kelvins at which a measured pressure is reached were off by 8%, 12%, 8% and 12%, in that order of methods, and the pressures by a mean 1.0, 1.6, 1.0 and 1.7 powers of ten. For the 16 metal-organics, hypothetical packings included, log10 of the calculated pressure over the measured one averaged +1.2, +1.9, +0.1 and +2.4, and 9 M(acac)3's entropies of sublimation were 12 to 20% too high, which r²SCAN+rVV10's high enthalpies offset.", "Hypothetical packings were off by 24% in 25 enthalpies and 15% in 6 temperatures, in rev-vdW-DF2. The worst temperature, ZrBr4's, was off by -44%.", "A second DFT program, our DFT code, repeated 44 early crystals' static energies on the same structures. It differed by a mean 1.5% in r²SCAN+rVV10, but was always lower in rev-vdW-DF2: by 4 to 7% for compounds with carbon, and by up to 18% for halides.", "In small crystals, 680 eV (six tested) or finer grids (five) moved the static energies by 0.6% at most. Another 3 Å on the least vacuum and the mesh's least repeat (eleven) moved them by up to 0.3%, or 2% in SbI3. A larger cell for the vibrations moved six crystals' entropies by up to 1.6%, and their lowest optical modes by up to 7%, but in 39 whose first cell had forces of over 0.04 eV/Å it moved the entropy by up to 6%, and in 17 of those a low mode by 10 to 58%. ", "For a random 30 early molecules of over 35 atoms, a longer search of the gas's shapes, from another seed, gained at most 0.6 kJ/mol (0.3% of the static energy). "], "spin": {"net_unpaired_electrons": "0", "about": "No other spin of the crystal's own molecule was calculated."}, "sublimation": [{"change": "Ti(hmds)2(NMe2)Cl, crystal → Ti(hmds)2(NMe2)Cl, gas", "static_energy_kJ_per_mol": {"rev-vdW-DF2": 132.1, "r²SCAN-D4": 113.9, "r²SCAN+rVV10": 130.8, "PBE0-D4": 110.4, "range": "21.7 kJ/mol, 18% of their mean size"}, "enthalpy_at_298_K_kJ_per_mol_guessed_as_2RT_less": {"rev-vdW-DF2": 127.2, "r²SCAN-D4": 109.0, "r²SCAN+rVV10": 125.9, "PBE0-D4": 105.5, "range": "21.7 kJ/mol, 19% of their mean size"}}], "parts_of_the_first_static_energy_kJ_per_mol": {"parting_the_rigid_molecules_in_rev-vdW-DF2": 136.4, "their_relaxing_in_the_gas_in_rev-vdW-DF2": -4.3, "the_D4_term_of_r²SCAN-D4": 83.9, "the_D4_term_of_PBE0-D4": 130.1}, "in_rev-vdW-DF2": {"mean_bonds_Å": {"relaxed_crystal": {"Ti–Cl": 2.287, "Ti–N": 1.917}, "gas": {"Ti–Cl": 2.272, "Ti–N": 1.919}}, "crystal": {"density_g_per_cm3": 1.194, "short_contacts_between_molecules_Å": {"H···H": 2.14, "Cl···H": 2.82, "C···C": 3.36}, "space_group": "P2_1/c", "hall_symbol": "-P 2ybc", "cell_Å_and_degrees": [10.057, 28.953, 17.842, 90.0, 106.216, 90.0], "fractional_sites": "Ti 0.0626 0.4942 0.2190; Ti 0.4288 0.7477 0.2674; Cl 0.2280 0.5291 0.1725; Cl 0.2641 0.7103 0.3103; Si 0.2397 0.4566 0.3916; Si 0.7521 0.4984 0.2410; Si 0.1546 0.5578 0.3617; Si 0.7936 0.5248 0.0848; Si 0.2449 0.7884 0.1004; Si 0.7385 0.7447 0.2441; Si 0.3378 0.6875 0.1197; Si 0.6967 0.7159 0.3997; N 0.0686 0.4319 0.1866; N 0.1400 0.4994 0.3303; N 0.8679 0.5079 0.1835; N 0.4240 0.8092 0.3042; N 0.3505 0.7448 0.1561; N 0.6236 0.7341 0.3017; C 0.1980 0.4100 0.1848; C 0.9536 0.3997 0.1617; C 0.4134 0.4501 0.3715; C 0.1490 0.3992 0.3807; C 0.2753 0.4710 0.4986; C 0.7051 0.5538 0.2822; C 0.8250 0.4582 0.3252; C 0.5869 0.4697 0.1825; C 0.3409 0.5768 0.3924; C 0.0598 0.5980 0.2812; C 0.0772 0.5672 0.4453; C 0.9231 0.5520 0.0402; C 0.6576 0.5709 0.0765; C 0.7175 0.4735 0.0225; C 0.2966 0.8307 0.3105; C 0.5396 0.8412 0.3281; C 0.3346 0.8461 0.1115; C 0.0770 0.7927 0.1277; C 0.1960 0.7762 0.9926; C 0.6657 0.7870 0.1632; C 0.7828 0.6904 0.1983; C 0.9053 0.7715 0.3043; C 0.1528 0.6668 0.0888; C 0.4147 0.6827 0.0349; C 0.4330 0.6452 0.1965; C 0.5649 0.6898 0.4438; C 0.7757 0.7657 0.4654; C 0.8268 0.6685 0.4037; H 0.2280 0.3823 0.2292; H 0.2826 0.4353 0.1948; H 0.1865 0.3938 0.1269; H 0.9463 0.3861 0.1024; H 0.8554 0.4166 0.1605; H 0.9683 0.3696 0.2014; H 0.4060 0.4330 0.3155; H 0.4830 0.4290 0.4176; H 0.4627 0.4841 0.3706; H 0.0620 0.4003 0.4070; H 0.2232 0.3730 0.4125; H 0.1086 0.3876 0.3199; H 0.3394 0.5021 0.5170; H 0.3315 0.4415 0.5322; H 0.1787 0.4754 0.5153; H 0.7935 0.5675 0.3281; H 0.6201 0.5474 0.3089; H 0.6702 0.5807 0.2375; H 0.8578 0.4247 0.3068; H 0.7419 0.4512 0.3532; H 0.9139 0.4732 0.3691; H 0.5270 0.4898 0.1320; H 0.5207 0.4654 0.2221; H 0.6064 0.4352 0.1618; H 0.4057 0.5560 0.4405; H 0.3453 0.6130 0.4125; H 0.3863 0.5753 0.3429; H 0.1045 0.5993 0.2315; H 0.0715 0.6330 0.3069; H 0.9484 0.5907 0.2588; H 0.9725 0.5523 0.4330; H 0.0677 0.6047 0.4539; H 0.1404 0.5525 0.5006; H 0.9627 0.5849 0.0690; H 0.0123 0.5301 0.0405; H 0.8674 0.5595 0.9787; H 0.5687 0.5609 0.0975; H 0.6171 0.5802 0.0141; H 0.7042 0.6023 0.1081; H 0.7986 0.4481 0.0212; H 0.6362 0.4558 0.0419; H 0.6723 0.4852 0.9619; H 0.3133 0.8461 0.3693; H 0.2128 0.8052 0.3020; H 0.2630 0.8589 0.2672; H 0.5231 0.8718 0.2891; H 0.6368 0.8244 0.3270; H 0.5504 0.8542 0.3880; H 0.3791 0.8567 0.1725; H 0.2594 0.8727 0.0822; H 0.4186 0.8456 0.0828; H 0.0349 0.7579 0.1319; H 0.0002 0.8121 0.0824; H 0.0878 0.8104 0.1835; H 0.1333 0.7448 0.9749; H 0.2863 0.7740 0.9695; H 0.1335 0.8057 0.9628; H 0.5759 0.7732 0.1186; H 0.7486 0.7947 0.1354; H 0.6345 0.8200 0.1842; H 0.8185 0.6624 0.2409; H 0.8671 0.6977 0.1714; H 0.6938 0.6775 0.1519; H 0.8874 0.8049 0.3295; H 0.9696 0.7780 0.2645; H 0.9664 0.7495 0.3518; H 0.1080 0.6678 0.1386; H 0.1519 0.6304 0.0699; H 0.0847 0.6866 0.0405; H 0.3502 0.6998 0.9820; H 0.4241 0.6459 0.0213; H 0.5191 0.6981 0.0484; H 0.4260 0.6113 0.1671; H 0.3842 0.6411 0.2442; H 0.5433 0.6531 0.2222; H 0.6221 0.6767 0.5019; H 0.5093 0.6607 0.4094; H 0.4880 0.7148 0.4523; H 0.8591 0.7836 0.4483; H 0.8191 0.7526 0.5254; H 0.6955 0.7913 0.4672; H 0.7746 0.6384 0.3704; H 0.8701 0.6574 0.4648; H 0.9137 0.6782 0.3807"}, "gas": {"Ti(hmds)2(NMe2)Cl": {"search": "The learned potential OrbMol-v2 relaxed 40 shaken starts, with any groups turned, and no other isomer tried. DFT relaxed the shape that it has in the crystal's start, and the potential's lowest. They ended within 0.3 kJ/mol.", "ligand_atoms_at_bonding_distance": "Ti has 1 Cl and 3 N", "dipole_D": 2.31, "structure_Å": "Ti -0.479 0.256 -0.606; Cl -0.420 1.986 -2.077; Si 1.483 -2.032 -1.911; Si -0.500 -0.636 2.496; Si 2.602 0.355 -0.377; Si -1.956 1.915 1.726; N -1.917 -0.802 -1.258; N 1.214 -0.634 -0.863; N -0.930 0.545 1.244; C -2.943 -1.491 -0.492; C -2.166 -0.912 -2.692; C 1.434 -1.505 -3.719; C 0.233 -3.410 -1.625; C 3.161 -2.846 -1.615; C 0.897 -0.026 3.603; C 0.036 -2.287 1.774; C -1.987 -1.049 3.586; C 3.603 0.886 -1.881; C 2.073 1.953 0.481; C 3.718 -0.562 0.838; C -1.472 2.569 3.430; C -3.769 1.403 1.723; C -1.815 3.405 0.592; H -3.951 -1.111 -0.756; H -2.791 -1.347 0.584; H -2.938 -2.579 -0.708; H -3.165 -0.502 -2.937; H -2.143 -1.967 -3.026; H -1.422 -0.346 -3.266; H 1.647 -2.369 -4.370; H 2.188 -0.730 -3.928; H 0.455 -1.098 -4.015; H 0.332 -4.150 -2.437; H -0.806 -3.057 -1.608; H 0.431 -3.931 -0.676; H 3.262 -3.212 -0.581; H 4.021 -2.198 -1.837; H 3.228 -3.721 -2.283; H 1.812 0.187 3.030; H 1.143 -0.813 4.336; H 0.632 0.882 4.163; H 0.991 -2.223 1.235; H -0.712 -2.712 1.088; H 0.157 -2.995 2.613; H -2.419 -0.188 4.116; H -1.657 -1.774 4.349; H -2.793 -1.528 3.007; H 4.043 0.042 -2.432; H 4.430 1.542 -1.562; H 2.969 1.458 -2.578; H 1.520 2.632 -0.185; H 3.005 2.467 0.773; H 1.479 1.798 1.393; H 3.139 -1.084 1.616; H 4.376 0.163 1.346; H 4.360 -1.304 0.344; H -1.551 1.838 4.246; H -0.442 2.961 3.419; H -2.141 3.412 3.673; H -4.082 1.116 0.706; H -4.396 2.255 2.033; H -3.986 0.561 2.395; H -0.778 3.748 0.464; H -2.241 3.242 -0.407; H -2.383 4.222 1.072"}}}, "run_times": ["r²SCAN single point on a molecule, to choose its spin, in VASP (65 atoms): 114 s on 16 vCPUs (AMD EPYC).", "rev-vdW-DF2 relaxation of a crystal and its cell in VASP, 4 runs (520 atoms): 7,640 to 15,794 s each on 32 vCPUs (AMD EPYC, Intel Xeon).", "single points on a crystal, up to r²SCAN+rVV10, in VASP (520 atoms): 5,002 s on 32 vCPUs (AMD EPYC).", "single points on a crystal, up to PBE0, in VASP (520 atoms): 21,249 s on 32 vCPUs (Intel Xeon).", "rev-vdW-DF2 single point on a molecule in its crystal's shape, in VASP, 2 runs (65 atoms): 201 to 378 s each on 16 vCPUs (AMD EPYC, Intel Xeon).", "a search of a molecule's shapes, with the learned potential OrbMol-v2 (65 atoms): 221 s on 8 vCPUs (AMD EPYC).", "rev-vdW-DF2 relaxation of a molecule in VASP, 2 runs (65 atoms): 1,239 to 1,296 s each on 16 vCPUs (AMD EPYC, Intel Xeon).", "single points on a molecule, up to r²SCAN+rVV10, in VASP (65 atoms): 989 s on 16 vCPUs (AMD EPYC).", "single points on a molecule, up to PBE0, in VASP (65 atoms): 331 s on 16 vCPUs (AMD EPYC)."]}